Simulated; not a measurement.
{"formula": "TiRu4Al3", "space_group": "I4/mmm", "property": "orbital make-up of the electronic states", "method": {"name": "r²SCAN, with Löwdin's projections of the states", "program": "our DFT code", "known_error": "In our tests on 61 crystals, our DFT code and VASP agreed within 0.05 eV on a centre and 1 point on a share nine times in ten, but another choice of orbitals often changes a share by 10 to 60% of itself, and typically moves a centre by 0.1 eV, or by 0.3 for an early metal's d and 0.7 for a metal's p."}, "notes": ["Our DFT code projects the states on free atoms' orbitals, made orthogonal by Löwdin's method, and our own script averages over energy, so counts and shares are approximate.", "A shell's centre is the mean energy of the middle 80% of its filled states, over all its element's atoms, and its marks are the means around their 10% and 90% points. Its count includes its share of the bonds, so a formally empty shell has one too.", "Energies are from the Fermi level, and states are counted down to −12 eV, or −17 for Ti 3d and Al 3p. A shell may have gaps between its marks, so its centre is a mean and needn't be a level. Weight in a distant band can pull a mark far out, and the centre too.", "Densities of states are of both spins, and are converged to about 5%, except beside narrow peaks and in dips. Those at the Fermi level are averaged over about 0.1 eV, so beside a steep edge they take in its tail.", "The rest of the states lies in shells that aren't named, such as most elements' outer s, or in no orbital, as between the atoms. Most metals' empty p shells aren't projected on, so their neighbours' counts and shares take in part of that weight."], "values": {"filled_shells": {"Ti 3d": {"electrons_per_atom": 2.7, "centre_eV": -2.25, "lower_mark_eV": -4.5, "upper_mark_eV": -0.7}, "Ru 4d": {"electrons_per_atom": 7.5, "centre_eV": -2.17, "lower_mark_eV": -4.5, "upper_mark_eV": -0.5}, "Al 3p": {"electrons_per_atom": 2.1, "centre_eV": -3.42, "lower_mark_eV": -6.5, "upper_mark_eV": -0.8}}, "states_at_the_fermi_level_per_eV_per_atom": 0.8, "mean_states_per_eV_per_atom_in_ranges_from_the_fermi_level": {"−1.5 to 0 eV": 1.2, "−0.3 to 0 eV": 0.78, "0 to 0.3 eV": 0.59, "0 to 1.5 eV": 0.24}, "shares_at_the_fermi_level_percent": {"Ru 4d": 75, "Al 3p": 11, "Ti 3d": 4, "the rest": 9}, "states_at_the_fermi_level_per_eV_per_atom_of_its_element": {"Ti 3d": 0.28, "Ru 4d": 1.21, "Al 3p": 0.24}}, "structure": {"cell": {"a": 4.256, "c": 11.974}, "sites": [["Ti", "2a", 0, 0, 0], ["Ru", "8g", 0, 0.5, 0.1275], ["Al", "2b", 0, 0, 0.5], ["Al", "4e", 0, 0, 0.2505]], "relaxed_in": "r²SCAN", "starting_structure": "a calculated one from the Alexandria database"}, "ground_state": {"method": "r²SCAN", "program": "our DFT code", "energy_above_hull_meV_per_atom": 0, "magnetic_order": "none"}, "notes_on_the_results": {"notes": ["Within 1.5 eV of the Fermi level the density of states, per eV and atom and averaged over about 0.1 eV, is highest (1.49) at −1.30 eV. It stays above half of that from −2.53 to −0.33 eV, which reaches beyond those 1.5 eV. Within 1.5 eV of the Fermi level it is lowest (0.055) at the upper end of that range."]}, "run_times": {"this_property": ["Our DFT code, r²SCAN single point with density of states (8 atoms, 9×9×9 k-mesh, 16×16×16 k-mesh for the density of states): 10 s on 16 vCPUs (AMD EPYC)."]}}